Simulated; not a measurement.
{"formula": "Na9O2Br3", "space_group": "P-3m1", "property": "band gap", "method": {"name": "HSE06, without phonons or spin–orbit coupling, but for the values that name the coupling", "program": "dft", "known_error": "In our tests on 27 semiconductors to which it gave under 1 eV, HSE06 missed the measured gap by 0.2 eV on average."}, "structure": {"cell": {"a": 6.589, "c": 8.126}, "sites": [["Na", "3e", 0.5, 0, 0], ["Na", "6i", 0.1726, 0.8274, 0.3205], ["O", "2d", "1/3", "2/3", 0.1602], ["Br", "1a", 0, 0, 0], ["Br", "2d", "1/3", "2/3", 0.6829]], "relaxed_in": "r²SCAN", "starting_structure": "a calculated one from the Alexandria database"}, "values": {"band_gap_eV": 0.98, "gap_type": "indirect", "valence_top_at": "H", "conduction_bottom_at": "A", "least_direct_gap_eV": 1.53, "least_direct_gap_at": "L", "band_gap_with_spin_orbit_eV": 0.98}, "ground_state": {"method": "r²SCAN", "program": "dft", "energy_above_hull_meV_per_atom": 76, "band_gap_eV": 0.79, "magnetic_order": "none"}, "notes_on_the_results": {"notes": ["Spin–orbit coupling doesn't change the gap in r²SCAN on this structure, and so is taken not to change HSE06's."]}, "run_times": {"this_property": ["HSE06 single point with band energies (14 atoms, 4×4×4 k-mesh, bands at 4 k-points): 41 s on 16 vCPUs (Intel Xeon).", "r²SCAN+SOC single point with band energies (14 atoms, 4×4×4 k-mesh, with a search for the band edges over many further k-points): 8 s on 16 vCPUs (Intel Xeon).", "Together these used 13 vCPU-minutes.", "Of these, the runs added for a study of the band edges with spin–orbit coupling (methods run: r²SCAN+SOC) used 2.1 vCPU-minutes.", "A calculation may also rest on runs that weren't added for it."]}}